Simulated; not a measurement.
{"formula": "Yb2Au", "space_group": "Pnma", "property": "optical response and colour of a metal", "method": {"name": "r²SCAN", "program": "dft", "known_error": "In our tests on 21 metals, its reflectance near 633 nm missed the measured one by 4 percentage points in the median, but by 19 to 28 in copper, TiN and AuAl₂, and in an earlier test by 38 in VN."}, "notes": ["The spectrum is that of independent particles, without local fields or spin–orbit coupling. The free electrons' damping isn't calculated, but taken as 0.1 eV. The transitions between bands are smeared by 0.1 eV, and their lifetimes, which would smooth peaks and dips, are left out.", "A reflectance is a flat surface's at normal incidence, and the colour is that of its mirror reflection in daylight. They and ε are means over polarisations. The film is free-standing and has that mean ε, and the sunlight is AM1.5G. The sphere is far smaller than the wavelength, and a value for a range is a mean over photon energy. The dip is the lowest clear local minimum from 390 to 750 nm, and its place is only rough.", "r²SCAN puts the filled d bands of Au too high, so any transitions from them begin too low, in a true metal by some tenths of an eV. Correlation, which makes the electrons of a narrow f band heavier, is left out, so the real plasma energies are probably lower. r²SCAN misplaces the f levels of Yb, so the transitions from or to them are unreliable.", "The lowest plasmon is taken as the first energy at which ε₁ rises through zero with an ε₂ under 2, or under 5 if that zero is sharp. The strongest peak of energy loss can lie far higher.", "The remaining notes are on the crystal's structure and ground state.", "r²SCAN binds trivalent Yb too weakly, by about 0.6 eV for each Yb atom beyond its usual error, and divalent YbCl₂ by 0.4, in our tests against measurement. It also puts Yb's filled 4f levels too high, which narrows the gap of a compound of divalent Yb or closes it."], "caution": "The crystal's structure or ground state is in some doubt; see the notes after the results.", "structure": {"cell": {"a": 7.614, "b": 4.522, "c": 9.242}, "sites": [["Yb", "4c", 0.0249, 0.25, 0.1702], ["Yb", "4c", 0.1452, 0.25, 0.5691], ["Au", "4c", 0.2513, 0.25, 0.8803]], "relaxed_in": "r²SCAN", "starting_structure": "a calculated one from the Materials Project"}, "values": {"unscreened_plasma_energy_of_free_electrons_eV": 2.32, "least_unscreened_plasma_energy_over_polarisations_eV": 1.88, "polarisation_of_plasmon_and_onset": "along b", "lowest_plasmon_eV": 4.04, "interband_onset_eV": null, "width_of_clear_window_above_plasmon_eV": 0.0, "reflectance_percent": {"450 nm": 62, "550 nm": 59, "633 nm": 58, "650 nm": 57}, "permittivity_at_633_nm": {"ε1": -4.4, "ε2": 18}, "dip_in_reflectance": {"wavelength_nm": 720, "reflectance_percent": 55}, "interband_ε2": {"0.5 eV": 78, "0.75 eV": 50, "1 eV": 33, "1.25 eV": 24, "1.5 eV": 19, "2 eV": 18, "3 eV": 6.1, "5 eV": 4.3}, "plasmonic_quality_−ε1/ε2_at_633_nm": 0.24, "colour_CIELAB": {"L*": 82, "a*": -1, "b*": -2, "C*": 2}, "sunlight_absorbed_by_an_opaque_piece_percent": 39, "daylight_through_a_10_nm_film_percent": 28, "width_of_hyperbolic_range_eV": 0.0, "absorption_of_a_small_sphere_in_water_um2_per_um3": {"400 to 700 nm": 24, "700 to 1350 nm": 6.4}, "mean_interband_ε2_from_800_to_2500_nm": 38}, "ground_state": {"method": "r²SCAN", "program": "dft", "energy_above_hull_meV_per_atom": 0, "magnetic_order": "none"}, "notes_on_the_results": {"notes": ["The free electrons' plasma energy is 2.32 eV (1.9 along a, 2.7 along b and 2.3 along c). The plasmon is given for light polarised along b, where the crystal conducts best. With the transitions between bands, the lowest plasmon lies at 4.04 eV, where that polarisation's ε₁ rises through zero and ε₂, with the free electrons' part, is 1.7. By axis, the lowest plasmons are: 4.27 eV (a zero at 0.43 eV is too damped) along a, 4.04 eV along b and 4.23 eV along c.", "Up to 8 eV, the mean ε₂ of the transitions between bands has a local peak of 5.8 at 5.4 eV. For light polarised along b, the ε₂ of the transitions between bands is already over 1 at 0.3 eV, the lowest energy that is looked at, so no onset is given. It is over 1 at the plasmon, so no clear window, in which it would stay under 1, opens there.", "At 633 nm, depending on the polarisation, it reflects 57% along a, 60% along b and 56% along c, a contrast of 4 points.", "Between 0.5 and 5 eV, a small sphere of it in water absorbs with its most prominent peak at 3.51 eV, where its cross-section for each volume is 105 μm² per μm³ and ε is −2.7 + 2.4i for the polarisation that absorbs most. The sphere's plasmon needs ε₁ near −3.5 and a small ε₂.", "From 4.04 eV to 4.26 eV, ε₁ is negative for one polarisation and positive for another, and that is the widest of several such stretches. But to count as hyperbolic it has to be larger in size than ε₂ in both, and no such range is 0.05 eV wide. Within that stretch it comes nearest at 4.14 eV, where ε is −0.78 + 2.1i along a, 0.57 + 1.6i along b and −0.54 + 2.3i along c.", "The remaining notes are on the crystal's structure and ground state.", "Spin–orbit coupling takes the ground state's density of states at the Fermi level from 0.99 to 2.38 per eV per atom. So large a change may come from a sharp peak, and is then unreliable."]}, "run_times": {"this_property": ["r²SCAN single point with independent-particle optics (12 atoms, 200 k-points, 100-point k-mesh for the optics, 264 bands, k·p interpolation between the k-points): 4.9 min on 4 vCPUs (AMD EPYC)."]}}